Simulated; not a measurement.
{"formula": "BaZnSnF6", "space_group": "P3", "property": "effective masses", "method": {"name": "r²SCAN without spin–orbit coupling or phonons, as the bare bands' conductivity masses, averaged over each edge's carriers at 300 K", "program": "The DFT code and BoltzTraP2 26.3.1", "known_error": "We have no test on bands as narrow as its holes', whose masses depend strongly on the functional, and whose real carriers often hop as small polarons, while in our tests the electrons' masses of 12 semiconductors were 8% off HSE06's."}, "notes": ["A carrier's mass is the harmonic mean over directions.", "The distance to the next band is the least at one k-point, among the states within 0.1 eV of the edge.", "Spin–orbit coupling on its heavy atoms can change the masses markedly.", "Coordinates of k are in the reciprocal axes of the conventional cell.", "The remaining notes are on the crystal's structure and ground state.", "The gap of a halide in r²SCAN is typically 25 to 35% too narrow, by our tests."], "structure": {"cell": {"a": 5.852, "c": 4.541}, "sites": [["Ba", "1a", 0, 0, 0], ["Zn", "1b", "1/3", "2/3", 0.3567], ["Sn", "1c", "2/3", "1/3", 0.4383], ["F", "3d", 0.1032, 0.7852, 0.5371], ["F", "3d", 0.4678, 0.0173, 0.1078]], "relaxed_in": "r²SCAN", "starting_structure": "a calculated one from the Alexandria database"}, "values": {"electron_mass_mₑ": 0.84, "electron_masses_by_direction_mₑ": {"in the ab plane": 0.73, "along c": 1.2}, "electron_density_of_states_mass_mₑ": 1.8, "effective_density_of_conduction_states_at_300_K_per_cm3": 6e+19, "conduction_bottom_at": "M", "distance_to_the_next_conduction_band_eV": 0.99, "hole_mass_mₑ": 3.7, "hole_masses_by_direction_mₑ": {"in the ab plane": 4.0, "along c": 3.2}, "hole_density_of_states_mass_mₑ": 6.2, "effective_density_of_valence_states_at_300_K_per_cm3": 3.9e+20, "valence_top_at": "near k = (0.33, 0.33, 0.48)", "distance_to_the_next_valence_band_eV": 1.46}, "ground_state": {"method": "r²SCAN", "program": "dft", "energy_above_hull_meV_per_atom": 48, "magnetic_order": "none"}, "run_times": {"this_property": ["r²SCAN single point with band energies, 2 runs (9 atoms, 80 k-points): 6 s (bands at 1 k-point) and 19 s (bands at 74 k-points) on 4 vCPUs (AMD EPYC).", "r²SCAN single point with band energies, 4 runs (9 atoms, 80 k-points): from 9 s to 14 s (both of those: bands at 320 k-points) on 16 vCPUs (AMD EPYC), summing to 43 s.", "BoltzTraP2, band interpolation and Boltzmann transport (9 atoms, 2 bands, 587 irreducible k-points): 7 s on 4 vCPUs (AMD EPYC).", "Together these used 14 vCPU-minutes."]}}